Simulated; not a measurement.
{"formula": "BiScSbO6", "space_group": "P-31c", "property": "orbital make-up of the electronic states", "method": {"name": "r²SCAN, with Löwdin's projections of the states", "program": "our DFT code", "known_error": "In our tests on 61 crystals, our DFT code and VASP agreed within 0.05 eV on a centre and 1 point on a share nine times in ten, but another choice of orbitals often changes a share by 10 to 60% of itself, and typically moves a centre by 0.1 eV, or by 0.3 for an early metal's d and 0.7 for a metal's p."}, "notes": ["Our DFT code projects the states on free atoms' orbitals, made orthogonal by Löwdin's method, and our own script averages over energy, so counts and shares are approximate.", "A shell's centre is the mean energy of the middle 80% of its filled states, over all its element's atoms, and its marks are the means around their 10% and 90% points. Its count includes its share of the bonds, so a formally empty shell has one too.", "What a shell has below the lowest energy that is counted, as in the 2s bands of N, O and F, is left out, so its count can be short.", "Energies are from the Fermi level, and states are counted down to −12 eV, or −17 for Bi 6s and Sb 5s. A shell may have gaps between its marks, so its centre is a mean and needn't be a level. Weight in a distant band can pull a mark far out, and the centre too.", "Densities of states are of both spins, and are converged to about 5%, except beside narrow peaks and in dips. Those at the Fermi level are averaged over about 0.1 eV, so beside a steep edge they take in its tail.", "The rest of the states lies in shells that aren't named, such as most elements' outer s, or in no orbital, as between the atoms. Most metals' empty p shells aren't projected on, so their neighbours' counts and shares take in part of that weight.", "The d shell of Sc is wide enough to take in part of the neighbours' states, so its weight in the filled states and at the Fermi level can be too high.", "These states are calculated without spin–orbit coupling, which would split Bi 6p and Sb 5p.", "The remaining notes are on the crystal's structure and ground state.", "By the formula's charges, its Bi or Sb has a partly filled s shell, so in the real crystal those ions may split into two valences and open a gap. In our tests BaBiO₃, SrBiO₃ and BiO₂ were metals with one Bi site, but had gaps in lower forms with two."], "values": {"filled_shells": {"Bi 6s": {"electrons_per_atom": 1.5, "centre_eV": -8.71, "lower_mark_eV": -10.4, "upper_mark_eV": -0.8}, "Bi 6p": {"electrons_per_atom": 1.2, "centre_eV": -4.54, "lower_mark_eV": -6.5, "upper_mark_eV": -3.0}, "Sc 3d": {"electrons_per_atom": 1.1, "centre_eV": -3.26, "lower_mark_eV": -5.8, "upper_mark_eV": -1.6}, "Sb 5s": {"electrons_per_atom": 0.7, "centre_eV": -8.27, "lower_mark_eV": -10.0, "upper_mark_eV": -6.4}, "Sb 5p": {"electrons_per_atom": 1.0, "centre_eV": -5.03, "lower_mark_eV": -6.0, "upper_mark_eV": -3.4}, "O 2p": {"electrons_per_atom": 5.0, "centre_eV": -2.89, "lower_mark_eV": -5.9, "upper_mark_eV": -1.2}}, "states_at_the_fermi_level_per_eV_per_atom": 0.3, "mean_states_per_eV_per_atom_in_ranges_from_the_fermi_level": {"−1.5 to 0 eV": 0.39, "−0.3 to 0 eV": 0.26, "0 to 0.3 eV": 0.28, "0 to 1.5 eV": 0.075}, "shares_at_the_fermi_level_percent": {"O 2p": 67, "Bi 6s": 22, "Sc 3d": 3, "Sb 5p": 1, "Bi 6p": 1, "the rest": 5}, "states_at_the_fermi_level_per_eV_per_atom_of_its_element": {"Bi 6s": 0.59, "Bi 6p": 0.017, "Sc 3d": 0.084, "Sb 5s": 0.011, "Sb 5p": 0.038, "O 2p": 0.3}}, "structure": {"cell": {"a": 5.361, "c": 9.352}, "sites": [["Bi", "2b", 0, 0, 0], ["Sc", "2c", "1/3", "2/3", 0.25], ["Sb", "2d", "2/3", "1/3", 0.25], ["O", "12i", 0.0158, 0.3609, 0.6351]], "relaxed_in": "r²SCAN", "starting_structure": "a calculated one from the Alexandria database"}, "ground_state": {"method": "r²SCAN", "program": "our DFT code", "energy_above_hull_meV_per_atom": 108, "magnetic_order": "none"}, "notes_on_the_results": {"notes": ["Within 1.5 eV of the Fermi level the density of states, per eV and atom and averaged over about 0.1 eV, is highest (1.10) at −1.05 eV. Within 1.5 eV of the Fermi level it is lowest (0.000) at the upper end of that range."]}, "run_times": {"this_property": ["Our DFT code, r²SCAN single point with density of states (18 atoms, 256 k-points, 1,372-point k-mesh for the density of states): 19 s on 16 vCPUs (AMD EPYC)."]}}